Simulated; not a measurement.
{"formula": "CsRh5Te8", "space_group": "C2/m", "property": "electric field gradients and quadrupole couplings", "method": {"name": "r²SCAN+rVV10", "program": "dft", "known_error": "In our tests on 74 crystals, 83 quadrupole couplings of various elements lay typically 10% from the measured ones, and within 25% four times in five, though small ones can be far off."}, "notes": ["The gradients are for atoms at rest. Vzz is the tensor's principal value of largest size. A coupling is the size of eQVzz/h, for the isotope's tabulated quadrupole moment Q (Stone, IAEA, INDC(NDS)-0833, 2021). A site's number counts its element's sites in the structure's order.", "Spin–orbit coupling is left out, which can move the gradients at and beside Te. In our tests it moved some heavy elements' by next to nothing, and Bi's in Bi₂Se₃ by over half."], "caution": "Some of these results are doubtful; see the notes after them.", "values": {"sites": {"Cs": {"Vzz_1e21_V_per_m2": 6.55, "asymmetry": 0.72, "Vzz_axis": "along b", "isotope": "133Cs", "quadrupole_coupling_size_MHz": 0.544, "highest_NQR_line_MHz": 0.11}, "Rh1": {"Vzz_1e21_V_per_m2": 3.67, "asymmetry": 0.65}, "Rh2": {"Vzz_1e21_V_per_m2": 1.46, "asymmetry": 0.0}, "Rh3": {"Vzz_1e21_V_per_m2": 2.84, "asymmetry": 0.99}, "Te1": {"Vzz_1e21_V_per_m2": 10.7, "asymmetry": 0.08}, "Te2": {"Vzz_1e21_V_per_m2": 9.45, "asymmetry": 0.84}, "Te3": {"Vzz_1e21_V_per_m2": -10.1, "asymmetry": 0.31}, "Te4": {"Vzz_1e21_V_per_m2": 11.6, "asymmetry": 0.67}}}, "structure": {"cell": {"a": 20.424, "b": 4.004, "c": 9.095, "beta": 104.03}, "sites": [["Cs", "2a", 0, 0, 0], ["Rh", "2d", 0, 0.5, 0.5], ["Rh", "4i", 0.161, 0, 0.4831], ["Rh", "4i", 0.2037, 0, 0.8199], ["Te", "4i", 0.0725, 0, 0.6504], ["Te", "4i", 0.2624, 0, 0.347], ["Te", "4i", 0.3232, 0, 0.0116], ["Te", "4i", 0.4082, 0, 0.6633]], "relaxed_in": "r²SCAN+rVV10", "starting_structure": "a calculated one from the Alexandria database"}, "ground_state": {"method": "r²SCAN+rVV10", "program": "dft", "energy_above_hull_meV_per_atom": 12, "magnetic_order": "none"}, "notes_on_the_results": {"notes": ["At Rh1, Rh2, Rh3, Te1, Te2, Te3 and Te4, a coarser mesh of k-points may change the gradient by up to a quarter, or by 0.04 × 10²¹ V/m² where it is small.", "Where the asymmetry is near 1, Vzz's sign and axis say little."]}, "run_times": {"this_property": ["r²SCAN+rVV10 single point with electric field gradients, 2 runs (14 atoms): 28 s (288 k-points) and 36 s (560 k-points) on 16 vCPUs."]}}